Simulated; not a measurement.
{"material": "amorphous Ga₀.₈Mg₀.₂O₁.₄ on Si", "family": "amorphous insulators on silicon, germanium and other cubic channels", "design": {"channel": "Si", "host": "Ga", "guest": "Mg", "share": 0.2, "nitrogen": 0}, "what": "one periodic stack of amorphous Ga₀.₈Mg₀.₂O₁.₄ and Si(001), with two interfaces", "formula": "Ga44Mg11O93Si88", "method": "A stack is periodic, with two abrupt interfaces on Si(001), and has no native oxide, interlayer, hydrogen or fixed charge. The insulator has just enough extra anions to take the electrons of the faces' cut bonds. The insulator was melted and quenched between the faces by the learned potential PET-MAD, with every mass set to 25 u, under restraints that keep the channel whole, its back bonds free of anions, the anions apart and the film unpolarised. Then r²SCAN relaxed it for up to about eight steps at one k-point, with the channel's inner planes held, and lined up the two sides by the potentials at their atoms. The insulator's edges are medians over 6 cells of the glass alone, which PET-MAD quenched and r²SCAN relaxed. They are from PBE0 with 1/ε∞ of exact exchange, in one snapshot of PET-MAD's zero-point and 300 K vibrations. The channel's edges are HSE06's at r²SCAN's lattice, with the valence edge raised as spin–orbit coupling raises r²SCAN's. The code is our DFT code, but for the channel's lattice and spin–orbit shift and the glass's ε∞, which are VASP's.", "check_against_measurements": {"summary": "This method failed its check, against internal photoemission from one group on 12 channels and photoemission from seven groups on silicon. Between channels, a change in the insulator's conduction edge over the channel's valence edge was 0.68 eV off (root mean square), where 0.5 was allowed and predicting no change gives 0.70. A change of insulator was 0.69 eV off for electrons, against 0.64, and 0.87 for holes, against 0.92. Without silica, both were about twice as far off as predicting no change. Against internal photoemission, the conduction edges of insulators other than silica lay 0.5 eV too low on silicon, on average, and 0.5 eV too high on germanium. Barriers for holes were 0.7 eV too high on average, and Al₂O₃'s and HfO₂'s on silicon 0.9 to 2.3 eV too high. Nine of the alloy channels weren't compared, SiGe among them. The channel's gap, which the barrier for electrons subtracts, is unchecked, as are the density, the permittivity and the bonds.", "properties": {}}, "caveats": ["The potential feels no long-range field, and it sets where the ions near the interface end up, and so the interface's dipole. Melting eight pairs again in r²SCAN moved their mean barriers by up to 0.7 eV, and the standard errors leave that out.", "A stack has a gap if r²SCAN gives it over 0.3 eV at its one k-point. The others are averaged in, and the mean is unsound if they are the majority.", "By our own rule, a cell is partly crystallised if its cations' strongest Bragg peak is over half a perfect crystal's. Glassy ones have 0.15 to 0.4 of it, and some lie between.", "The hybrid's gaps of these glasses can miss those of real films by about 2 eV either way. Silica's is 9.9 eV against a measured 8.9 (Afanas'ev and Stesmans, 2000)."], "this_stack": {"electron_barrier_ev": null, "hole_barrier_ev": null, "r2scan_gap_at_one_k_point_ev": 0.128}, "mean_of_all_stacks": {"electron_barrier_ev": null, "hole_barrier_ev": null, "percent_with_a_gap": 10.0}, "partly_crystallised": false, "strongest_bragg_peak_of_the_cations": 0.249, "mean_atom_of_the_channel_faces": {"bonds_to_insulator_anions": 2.125, "bonds_to_insulator_cations": 0.062, "bonds_along_the_face": 0.0, "share_with_under_four_bonds": 0.0}, "largest_force_left_ev_angstrom": 0.63, "quench_ps": 13.8, "structure_from_learned_potential": {"lattice_angstrom": [[10.88, 0.0, 0.0], [0.0, 10.88, 0.0], [0.0, 0.0, 31.884]], "sites_fractional": [["Si", 0.0379, 0.016, 0.4321], ["Si", 0.2372, 0.2287, 0.4268], ["Si", 0.9866, 0.4558, 0.4584], ["Si", 0.2732, 0.7717, 0.4255], ["Si", 0.4729, 0.9806, 0.4225], ["Si", 0.7783, 0.2532, 0.4362], ["Si", 0.5368, 0.5348, 0.4299], ["Si", 0.7248, 0.7569, 0.4249], ["Si", 0.1153, 0.3843, 0.3932], ["Si", 0.3705, 0.126, 0.3808], ["Si", 0.1282, 0.8758, 0.3836], ["Si", 0.3816, 0.624, 0.3858], ["Si", 0.6356, 0.3729, 0.3905], ["Si", 0.8865, 0.1245, 0.3887], ["Si", 0.6162, 0.8801, 0.379], ["Si", 0.8763, 0.6297, 0.3891], ["Si", 0.0031, 0.2552, 0.3444], ["Si", 0.2488, 0.9992, 0.3395], ["Si", 0.9976, 0.7489, 0.3431], ["Si", 0.2467, 0.4986, 0.3454], ["Si", 0.5052, 0.2555, 0.3435], ["Si", 0.7556, 0.0055, 0.3427], ["Si", 0.497, 0.747, 0.3395], ["Si", 0.7541, 0.502, 0.3445], ["Si", 0.125, 0.125, 0.2986], ["Si", 0.375, 0.375, 0.2986], ["Si", 0.125, 0.625, 0.2986], ["Si", 0.375, 0.875, 0.2986], ["Si", 0.625, 0.125, 0.2986], ["Si", 0.875, 0.375, 0.2986], ["Si", 0.625, 0.625, 0.2986], ["Si", 0.875, 0.875, 0.2986], ["Si", 0.0, 0.0, 0.2559], ["Si", 0.25, 0.25, 0.2559], ["Si", 0.0, 0.5, 0.2559], ["Si", 0.25, 0.75, 0.2559], ["Si", 0.5, 0.0, 0.2559], ["Si", 0.75, 0.25, 0.2559], ["Si", 0.5, 0.5, 0.2559], ["Si", 0.75, 0.75, 0.2559], ["Si", 0.125, 0.375, 0.2133], ["Si", 0.375, 0.125, 0.2133], ["Si", 0.125, 0.875, 0.2133], ["Si", 0.375, 0.625, 0.2133], ["Si", 0.625, 0.375, 0.2133], ["Si", 0.875, 0.125, 0.2133], ["Si", 0.625, 0.875, 0.2133], ["Si", 0.875, 0.625, 0.2133], ["Si", 0.0, 0.25, 0.1706], ["Si", 0.25, 0.0, 0.1706], ["Si", 0.0, 0.75, 0.1706], ["Si", 0.25, 0.5, 0.1706], ["Si", 0.5, 0.25, 0.1706], ["Si", 0.75, 0.0, 0.1706], ["Si", 0.5, 0.75, 0.1706], ["Si", 0.75, 0.5, 0.1706], ["Si", 0.125, 0.125, 0.128], ["Si", 0.375, 0.375, 0.128], ["Si", 0.125, 0.625, 0.128], ["Si", 0.375, 0.875, 0.128], ["Si", 0.625, 0.125, 0.128], ["Si", 0.875, 0.375, 0.128], ["Si", 0.625, 0.625, 0.128], ["Si", 0.875, 0.875, 0.128], ["Si", 0.999, 0.9992, 0.0858], ["Si", 0.2472, 0.2564, 0.084], ["Si", 0.9956, 0.5028, 0.0832], ["Si", 0.2524, 0.7511, 0.0865], ["Si", 0.4888, 0.0042, 0.0837], ["Si", 0.7512, 0.2506, 0.0847], ["Si", 0.5042, 0.4945, 0.0847], ["Si", 0.7491, 0.7518, 0.0843], ["Si", 0.1194, 0.3757, 0.0397], ["Si", 0.3653, 0.1349, 0.0383], ["Si", 0.1329, 0.881, 0.0463], ["Si", 0.3729, 0.6194, 0.0451], ["Si", 0.6399, 0.3824, 0.0395], ["Si", 0.8668, 0.1154, 0.0427], ["Si", 0.6129, 0.8734, 0.0437], ["Si", 0.8756, 0.6332, 0.0387], ["Si", 0.007, 0.2236, 0.0022], ["Si", 0.2445, 0.0955, 0.9759], ["Si", 0.0268, 0.7513, 0.0024], ["Si", 0.2223, 0.5335, 0.0007], ["Si", 0.5266, 0.2371, 0.0027], ["Si", 0.7155, 0.0111, 0.0006], ["Si", 0.5155, 0.7209, 0.0028], ["Si", 0.7384, 0.5275, 0.9903], ["O", 0.6242, 0.6259, 0.9884], ["Mg", 0.4168, 0.909, 0.9234], ["Ga", 0.1915, 0.1449, 0.8864], ["O", 0.7772, 0.4916, 0.9425], ["Ga", 0.3318, 0.6463, 0.7914], ["O", 0.0031, 0.0456, 0.7909], ["O", 0.2434, 0.6785, 0.6339], ["O", 0.2531, 0.2034, 0.9379], ["O", 0.5105, 0.6673, 0.7818], ["O", 0.6715, 0.3678, 0.5413], ["O", 0.6835, 0.5394, 0.8429], ["O", 0.9316, 0.5394, 0.5739], ["Ga", 0.6227, 0.2028, 0.5576], ["O", 0.6247, 0.8591, 0.8514], ["O", 0.3759, 0.0675, 0.7012], ["O", 0.4762, 0.1195, 0.5431], ["O", 0.7404, 0.0799, 0.5538], ["O", 0.6327, 0.6482, 0.4434], ["Ga", 0.0684, 0.4922, 0.5368], ["O", 0.7829, 0.3331, 0.7912], ["Ga", 0.9057, 0.9226, 0.7666], ["O", 0.8427, 0.9391, 0.8789], ["O", 0.5828, 0.2307, 0.6157], ["O", 0.6882, 0.8683, 0.6814], ["O", 0.2622, 0.2061, 0.6286], ["O", 0.3431, 0.7739, 0.8866], ["Ga", 0.7222, 0.2705, 0.843], ["Ga", 0.7273, 0.2533, 0.6433], ["O", 0.8085, 0.7081, 0.8939], ["O", 0.6935, 0.4808, 0.6229], ["Ga", 0.8471, 0.8386, 0.9297], ["Ga", 0.3924, 0.1844, 0.7428], ["O", 0.4047, 0.479, 0.6234], ["O", 0.1005, 0.1091, 0.9902], ["Mg", 0.9266, 0.782, 0.4898], ["O", 0.4869, 0.2893, 0.9547], ["O", 0.9287, 0.7869, 0.6292], ["Ga", 0.2566, 0.5296, 0.6007], ["Mg", 0.2704, 0.8508, 0.6098], ["Ga", 0.5708, 0.2065, 0.9139], ["O", 0.4487, 0.5097, 0.9011], ["Mg", 0.341, 0.3641, 0.9224], ["O", 0.0127, 0.9506, 0.4779], ["Ga", 0.6813, 0.3272, 0.7459], ["Ga", 0.5274, 0.4592, 0.5265], ["O", 0.7452, 0.7689, 0.7873], ["O", 0.1818, 0.9843, 0.8601], ["Ga", 0.0165, 0.6592, 0.8155], ["O", 0.5372, 0.0344, 0.4638], ["O", 0.5256, 0.0459, 0.9021], ["Ga", 0.8688, 0.1224, 0.5873], ["Ga", 0.5503, 0.5747, 0.6165], ["O", 0.634, 0.4921, 0.7422], ["Ga", 0.5773, 0.8137, 0.7977], ["O", 0.5306, 0.9485, 0.7662], ["Mg", 1.0, 0.9957, 0.8512], ["Ga", 0.6404, 0.0716, 0.7754], ["Ga", 0.2763, 0.3536, 0.811], ["O", 0.1399, 0.1228, 0.4447], ["O", 0.2115, 0.7204, 0.4682], ["O", 0.3302, 0.2697, 0.4637], ["Ga", 0.129, 0.1297, 0.7699], ["O", 0.9826, 0.8143, 0.959], ["O", 0.3793, 0.491, 0.8172], ["O", 0.1217, 0.6402, 0.9908], ["O", 0.8378, 0.625, 0.6902], ["O", 0.78, 0.0374, 0.7464], ["O", 0.5473, 0.6053, 0.5573], ["Ga", 0.4474, 0.9531, 0.5552], ["O", 0.438, 0.9078, 0.6111], ["Mg", 0.4164, 0.2983, 0.6101], ["Ga", 0.7911, 0.7975, 0.8446], ["O", 0.0987, 0.7225, 0.707], ["Ga", 0.8131, 0.5318, 0.8869], ["Ga", 0.1497, 0.2276, 0.5834], ["Ga", 0.7752, 0.7455, 0.654], ["Ga", 0.6495, 0.7486, 0.5535], ["Ga", 0.1552, 0.3468, 0.7279], ["O", 0.6504, 0.7337, 0.6135], ["O", 0.2064, 0.5977, 0.5498], ["O", 0.936, 0.9124, 0.7086], ["Ga", 0.6785, 0.0102, 0.878], ["O", 0.1828, 0.6791, 0.8225], ["O", 0.0209, 0.151, 0.8828], ["O", 0.3725, 0.8782, 0.4395], ["O", 0.8457, 0.2902, 0.6017], ["O", 0.0302, 0.1001, 0.5803], ["O", 0.2207, 0.1509, 0.5385], ["O", 0.5587, 0.2105, 0.7553], ["Ga", 0.9373, 0.714, 0.5749], ["O", 0.2921, 0.0783, 0.7768], ["O", 0.7682, 0.8541, 0.4634], ["O", 0.7437, 0.159, 0.4743], ["O", 0.0867, 0.464, 0.6982], ["O", 0.9572, 0.8229, 0.8154], ["O", 0.6961, 0.1047, 0.8276], ["O", 0.5833, 0.8843, 0.5294], ["Ga", 0.0416, 0.8443, 0.6699], ["Ga", 0.2309, 0.0943, 0.6696], ["O", 0.3183, 0.3334, 0.7512], ["Ga", 0.7921, 0.9955, 0.6897], ["O", 0.8102, 0.7493, 0.5404], ["O", 0.9583, 0.5468, 0.8526], ["O", 0.3257, 0.587, 0.734], ["Ga", 0.5266, 0.4793, 0.8526], ["O", 0.1672, 0.9433, 0.6519], ["O", 0.8114, 0.0989, 0.6462], ["Ga", 0.9877, 0.5889, 0.7151], ["O", 0.1458, 0.3988, 0.585], ["Mg", 0.5229, 0.8305, 0.6576], ["O", 0.8592, 0.3725, 0.4533], ["O", 0.5563, 0.6312, 0.6761], ["O", 0.9769, 0.5873, 0.486], ["Ga", 0.2491, 0.8371, 0.8443], ["O", 0.3343, 0.8272, 0.7931], ["O", 0.1084, 0.3112, 0.7876], ["O", 0.944, 0.285, 0.9613], ["O", 0.7381, 0.168, 0.9039], ["O", 0.1343, 0.1794, 0.7127], ["O", 0.5678, 0.3116, 0.8643], ["O", 0.7482, 0.3263, 0.694], ["O", 0.3771, 0.816, 0.7018], ["O", 0.6213, 0.1255, 0.9874], ["O", 0.0512, 0.8014, 0.5438], ["O", 0.2814, 0.5141, 0.9533], ["Ga", 0.2632, 0.6898, 0.6915], ["O", 0.4838, 0.4875, 0.4741], ["Mg", 0.1106, 0.0048, 0.5291], ["Ga", 0.3661, 0.9309, 0.7456], ["O", 0.2741, 0.2806, 0.8621], ["O", 0.0653, 0.3793, 0.4952], ["O", 0.4503, 0.757, 0.9578], ["Ga", 0.3707, 0.6422, 0.9229], ["Ga", 0.8992, 0.2353, 0.9105], ["Mg", 0.9477, 0.3968, 0.8139], ["Ga", 0.3561, 0.2231, 0.5162], ["Mg", 0.7111, 0.5031, 0.6829], ["Ga", 0.7923, 0.4359, 0.5774], ["O", 0.2804, 0.8873, 0.547], ["O", 0.8534, 0.3518, 0.8698], ["O", 0.2818, 0.9725, 0.9535], ["O", 0.9408, 0.5666, 0.7714], ["Ga", 0.2051, 0.7485, 0.5229], ["O", 0.4151, 0.351, 0.5498], ["Mg", 0.7417, 0.582, 0.7844], ["Ga", 0.4987, 0.5945, 0.7281], ["Ga", 0.6847, 0.9981, 0.4883], ["O", 0.7392, 0.9394, 0.956]]}, "structure_after_r2scan": {"lattice_angstrom": [[10.88, 0.0, 0.0], [0.0, 10.88, 0.0], [0.0, 0.0, 31.884]], "sites_fractional": [["Si", 0.037, 0.0122, 0.4303], ["Si", 0.2369, 0.2246, 0.4262], ["Si", 0.9869, 0.4581, 0.4507], ["Si", 0.2775, 0.7661, 0.426], ["Si", 0.4736, 0.9785, 0.4237], ["Si", 0.7814, 0.2476, 0.4329], ["Si", 0.5364, 0.5305, 0.4296], ["Si", 0.7139, 0.7602, 0.4249], ["Si", 0.1171, 0.3809, 0.3912], ["Si", 0.3733, 0.1241, 0.3811], ["Si", 0.1327, 0.872, 0.3848], ["Si", 0.3829, 0.6201, 0.3861], ["Si", 0.6348, 0.3692, 0.3912], ["Si", 0.8879, 0.1186, 0.3872], ["Si", 0.6127, 0.8816, 0.3776], ["Si", 0.8596, 0.6495, 0.3849], ["Si", 0.003, 0.2519, 0.3434], ["Si", 0.2494, 0.9982, 0.3398], ["Si", 0.0028, 0.7518, 0.3426], ["Si", 0.2477, 0.4985, 0.3446], ["Si", 0.5051, 0.2549, 0.3432], ["Si", 0.7551, 0.0044, 0.3419], ["Si", 0.4951, 0.7446, 0.3394], ["Si", 0.7521, 0.4973, 0.3448], ["Si", 0.125, 0.125, 0.2986], ["Si", 0.375, 0.375, 0.2986], ["Si", 0.125, 0.625, 0.2986], ["Si", 0.375, 0.875, 0.2986], ["Si", 0.625, 0.125, 0.2986], ["Si", 0.875, 0.375, 0.2986], ["Si", 0.625, 0.625, 0.2986], ["Si", 0.875, 0.875, 0.2986], ["Si", 0.0, 0.0, 0.2559], ["Si", 0.25, 0.25, 0.2559], ["Si", 0.0, 0.5, 0.2559], ["Si", 0.25, 0.75, 0.2559], ["Si", 0.5, 0.0, 0.2559], ["Si", 0.75, 0.25, 0.2559], ["Si", 0.5, 0.5, 0.2559], ["Si", 0.75, 0.75, 0.2559], ["Si", 0.125, 0.375, 0.2133], ["Si", 0.375, 0.125, 0.2133], ["Si", 0.125, 0.875, 0.2133], ["Si", 0.375, 0.625, 0.2133], ["Si", 0.625, 0.375, 0.2133], ["Si", 0.875, 0.125, 0.2133], ["Si", 0.625, 0.875, 0.2133], ["Si", 0.875, 0.625, 0.2133], ["Si", 0.0, 0.25, 0.1706], ["Si", 0.25, 0.0, 0.1706], ["Si", 0.0, 0.75, 0.1706], ["Si", 0.25, 0.5, 0.1706], ["Si", 0.5, 0.25, 0.1706], ["Si", 0.75, 0.0, 0.1706], ["Si", 0.5, 0.75, 0.1706], ["Si", 0.75, 0.5, 0.1706], ["Si", 0.125, 0.125, 0.128], ["Si", 0.375, 0.375, 0.128], ["Si", 0.125, 0.625, 0.128], ["Si", 0.375, 0.875, 0.128], ["Si", 0.625, 0.125, 0.128], ["Si", 0.875, 0.375, 0.128], ["Si", 0.625, 0.625, 0.128], ["Si", 0.875, 0.875, 0.128], ["Si", 0.005, 0.9932, 0.0851], ["Si", 0.2485, 0.2547, 0.0835], ["Si", 0.995, 0.5036, 0.0831], ["Si", 0.2482, 0.7536, 0.0867], ["Si", 0.4904, 0.0027, 0.0834], ["Si", 0.7516, 0.2497, 0.0845], ["Si", 0.5042, 0.4948, 0.0847], ["Si", 0.7492, 0.751, 0.0843], ["Si", 0.1212, 0.3771, 0.0398], ["Si", 0.3668, 0.1305, 0.0371], ["Si", 0.154, 0.8968, 0.0427], ["Si", 0.3738, 0.6233, 0.0461], ["Si", 0.6405, 0.3835, 0.0392], ["Si", 0.8699, 0.1132, 0.0436], ["Si", 0.6156, 0.8738, 0.0431], ["Si", 0.8767, 0.6369, 0.0381], ["Si", 0.0066, 0.2254, 0.0032], ["Si", 0.2416, 0.1136, 0.9756], ["Si", 0.0339, 0.7588, 0.0055], ["Si", 0.2235, 0.5379, 0.0021], ["Si", 0.5301, 0.2349, 0.0029], ["Si", 0.7213, 0.0102, 0.9999], ["Si", 0.515, 0.7233, 0.0028], ["Si", 0.7366, 0.5305, 0.9915], ["O", 0.6214, 0.6287, 0.9856], ["Mg", 0.415, 0.9111, 0.921], ["Ga", 0.2073, 0.1273, 0.8927], ["O", 0.7753, 0.4873, 0.9441], ["Ga", 0.3295, 0.6291, 0.7921], ["O", 0.0122, 0.0517, 0.791], ["O", 0.2608, 0.6621, 0.6351], ["O", 0.2386, 0.2355, 0.9443], ["O", 0.5037, 0.6563, 0.7831], ["O", 0.6747, 0.3518, 0.5395], ["O", 0.6782, 0.5239, 0.8481], ["O", 0.9357, 0.5219, 0.5694], ["Ga", 0.6217, 0.1885, 0.5566], ["O", 0.6443, 0.8532, 0.8498], ["O", 0.3925, 0.053, 0.7013], ["O", 0.476, 0.0995, 0.5438], ["O", 0.7416, 0.0659, 0.5491], ["O", 0.6284, 0.6477, 0.443], ["Ga", 0.0842, 0.4624, 0.5439], ["O", 0.7907, 0.3344, 0.7934], ["Ga", 0.931, 0.9266, 0.7642], ["O", 0.8576, 0.9286, 0.8786], ["O", 0.5887, 0.2135, 0.6141], ["O", 0.704, 0.8486, 0.68], ["O", 0.2729, 0.1808, 0.6278], ["O", 0.3468, 0.7705, 0.8853], ["Ga", 0.734, 0.263, 0.846], ["Ga", 0.7311, 0.2415, 0.643], ["O", 0.8203, 0.7016, 0.8961], ["O", 0.701, 0.4573, 0.6232], ["Ga", 0.8582, 0.8346, 0.931], ["Ga", 0.4089, 0.1699, 0.743], ["O", 0.4157, 0.4565, 0.6227], ["O", 0.096, 0.1092, 0.9888], ["Mg", 0.9285, 0.7727, 0.4848], ["O", 0.492, 0.2838, 0.9541], ["O", 0.9402, 0.7762, 0.6253], ["Ga", 0.2659, 0.5134, 0.605], ["Mg", 0.286, 0.8336, 0.6122], ["Ga", 0.5804, 0.1946, 0.916], ["O", 0.4475, 0.5073, 0.9023], ["Mg", 0.3456, 0.3673, 0.9262], ["O", 0.0112, 0.945, 0.4759], ["Ga", 0.6902, 0.3133, 0.7476], ["Ga", 0.5297, 0.4438, 0.5258], ["O", 0.7523, 0.7241, 0.7918], ["O", 0.1862, 0.9736, 0.8564], ["Ga", 0.0203, 0.6508, 0.8082], ["O", 0.5403, 0.0301, 0.4651], ["O", 0.539, 0.0354, 0.9015], ["Ga", 0.8669, 0.1016, 0.5868], ["Ga", 0.5598, 0.555, 0.6175], ["O", 0.6462, 0.4796, 0.7446], ["Ga", 0.5955, 0.7872, 0.799], ["O", 0.5429, 0.9243, 0.7685], ["Mg", 0.009, 0.996, 0.8513], ["Ga", 0.6505, 0.0507, 0.7781], ["Ga", 0.2902, 0.3321, 0.8135], ["O", 0.1366, 0.121, 0.4427], ["O", 0.2215, 0.7073, 0.4689], ["O", 0.325, 0.2628, 0.4649], ["Ga", 0.1501, 0.1221, 0.7724], ["O", 0.9934, 0.8199, 0.9606], ["O", 0.3822, 0.4749, 0.8189], ["O", 0.1215, 0.6422, 0.9918], ["O", 0.8559, 0.6032, 0.6843], ["O", 0.7872, 0.0161, 0.7466], ["O", 0.5529, 0.5863, 0.5577], ["Ga", 0.4552, 0.9318, 0.5559], ["O", 0.4544, 0.8834, 0.6111], ["Mg", 0.4214, 0.2777, 0.6094], ["Ga", 0.8073, 0.7827, 0.8449], ["O", 0.1077, 0.7096, 0.7037], ["Ga", 0.8085, 0.527, 0.8889], ["Ga", 0.1554, 0.1965, 0.5856], ["Ga", 0.7907, 0.7287, 0.6519], ["Ga", 0.6546, 0.7301, 0.5531], ["Ga", 0.1765, 0.3374, 0.7276], ["O", 0.6632, 0.711, 0.6128], ["O", 0.2105, 0.5805, 0.5536], ["O", 0.9537, 0.9125, 0.7057], ["Ga", 0.694, 0.0012, 0.8786], ["O", 0.1817, 0.6588, 0.825], ["O", 0.0356, 0.143, 0.8858], ["O", 0.3727, 0.8765, 0.4402], ["O", 0.8488, 0.2709, 0.5994], ["O", 0.0287, 0.0777, 0.5788], ["O", 0.2192, 0.1329, 0.537], ["O", 0.5748, 0.1907, 0.7562], ["Ga", 0.9427, 0.6991, 0.5717], ["O", 0.3115, 0.0659, 0.7775], ["O", 0.7673, 0.8525, 0.4624], ["O", 0.7478, 0.1547, 0.4714], ["O", 0.1117, 0.4471, 0.6928], ["O", 0.9654, 0.8176, 0.8102], ["O", 0.7144, 0.0971, 0.8279], ["O", 0.5873, 0.8644, 0.5284], ["Ga", 0.0523, 0.8334, 0.6676], ["Ga", 0.2444, 0.0771, 0.6722], ["O", 0.3366, 0.3188, 0.752], ["Ga", 0.8005, 0.981, 0.6894], ["O", 0.8143, 0.7291, 0.537], ["O", 0.9211, 0.5518, 0.8409], ["O", 0.3322, 0.569, 0.7344], ["Ga", 0.5245, 0.4624, 0.8555], ["O", 0.1799, 0.9306, 0.6505], ["O", 0.8069, 0.0815, 0.644], ["Ga", 0.0059, 0.5681, 0.7096], ["O", 0.1576, 0.372, 0.587], ["Mg", 0.5358, 0.8108, 0.6595], ["O", 0.8663, 0.3658, 0.4487], ["O", 0.5638, 0.6097, 0.6772], ["O", 0.9512, 0.6033, 0.4548], ["Ga", 0.2472, 0.8244, 0.8426], ["O", 0.3155, 0.8099, 0.7886], ["O", 0.1252, 0.3031, 0.7881], ["O", 0.9418, 0.2882, 0.9627], ["O", 0.7501, 0.1633, 0.9035], ["O", 0.1527, 0.1666, 0.714], ["O", 0.5752, 0.2974, 0.8654], ["O", 0.7495, 0.3111, 0.6941], ["O", 0.3889, 0.8022, 0.7013], ["O", 0.6264, 0.1245, 0.9852], ["O", 0.0532, 0.7806, 0.5375], ["O", 0.2827, 0.5204, 0.9545], ["Ga", 0.2746, 0.6765, 0.6932], ["O", 0.4851, 0.4809, 0.474], ["Mg", 0.1098, 0.9846, 0.5283], ["Ga", 0.3789, 0.914, 0.7468], ["O", 0.2918, 0.256, 0.864], ["O", 0.063, 0.411, 0.4921], ["O", 0.4449, 0.7644, 0.9584], ["Ga", 0.3729, 0.6428, 0.9236], ["Ga", 0.9134, 0.2295, 0.912], ["Mg", 0.9632, 0.3841, 0.8143], ["Ga", 0.3581, 0.2024, 0.5156], ["Mg", 0.7195, 0.4901, 0.6845], ["Ga", 0.7958, 0.4178, 0.5761], ["O", 0.2866, 0.8666, 0.5488], ["O", 0.8703, 0.346, 0.871], ["O", 0.2765, 0.0167, 0.9372], ["O", 0.9681, 0.5434, 0.7654], ["Ga", 0.2135, 0.7288, 0.524], ["O", 0.4233, 0.3289, 0.5483], ["Mg", 0.7648, 0.5427, 0.7932], ["Ga", 0.5076, 0.5756, 0.731], ["Ga", 0.6905, 0.9964, 0.4889], ["O", 0.7479, 0.9392, 0.955]]}, "definitions": "The barrier for holes is the channel's valence edge less the insulator's, and that for electrons is the insulator's conduction edge less the channel's. By our own rule, the glass's valence edge passes over one filled level for every 20 anions, which in oxides usually puts it 0.2 to 0.7 eV under the highest, and with nitrogen can put it further. Its conduction edge passes over up to as many empty levels that are spread over fewer than ten atoms.", "notes_on_the_results": {"why_null": "Most of this design's stacks have no gap, so charge can cross their interfaces and pin the line-up. The mean barriers are left null, as are those of each stack with no gap."}, "run_times": ["r²SCAN and HSE06 on the channel's crystal in our DFT code (8 atoms): 26 s on 16 vCPUs (Intel Xeon).", "melt, quench and vibrations of the glass with PET-MAD, 6 runs (120 atoms): 1,311 to 3,586 s each on 4 vCPUs (AMD EPYC, Intel Xeon).", "r²SCAN relaxation of the glass in our DFT code, 6 runs (120 atoms): 123 to 498 s each on 16 vCPUs (AMD EPYC, Intel Xeon).", "levels of the glass in our DFT code, once with HSE06 and twice with dielectric-dependent PBE0, 6 runs (120 atoms): 364 to 600 s each on 16 vCPUs (AMD EPYC).", "melt and quench of the insulator on the channel with PET-MAD, 10 runs (236 atoms): 533 to 1,902 s each on 16 vCPUs (AMD EPYC, Intel Xeon).", "r²SCAN relaxation of the stack in our DFT code, 10 runs (236 atoms): 126 to 363 s each on 16 vCPUs (AMD EPYC, Intel Xeon)."]}